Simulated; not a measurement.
{"property": "capture of carriers at a defect's level", "host": "α-Al₂O₃", "formula": "Al2O3", "space_group": "R-3c", "defect": "Fe on a site of Al", "symbol": "Fe_Al", "level": "(+2/+1)", "series": ["Capture at the levels of Fe_Al in α-Al₂O₃", "Capture at the (+2/+1) level of Fe_Al in α-Al₂O₃, alone and with a neighbouring defect", "Capture at the (+2/+1) level of defects on a site of Al in α-Al₂O₃", "Capture at the (+2/+1) level of Fe on a cation's site, in several hosts"], "method": "Every value is calculated by DFT, and not measured, in our plane-wave PAW DFT code. Each is under its method's name: the screened hybrid HSE06; DD-r²SCAN, which is r²SCAN with a share of 1/ε∞ = 0.322 of unscreened exact exchange; the middle-range hybrid HISS; or plain r²SCAN, whose gap is too narrow. The cell has 190 sites, on r²SCAN's lattice, with one mean-value k-point and smooth cutoffs centred on 510 eV (HSE06 and HISS) and 540 eV (DD-r²SCAN and r²SCAN). Each charge's start came from a search of many sites, shapes and spins in r²SCAN and HSE06, on an earlier build. HSE06 relaxed those starts. To find two states that a downhill path joins, one charge's structure is then given the other charge and relaxed. Each method relaxed both states at those spins, and followed each along the line through the minima, with closed shells kept unpolarised. Lower electronic states were searched for at both minima's structures, and not at the other points. The points take a looser SCF tolerance than the default, which moved a test's energy by under 0.2 meV. Where the carrier leaves its orbital on the defect, the difference of the two curves is extended as a straight line. Levels have Kumagai and Oba's correction (Phys. Rev. B 89, 195205), and count from that method's own band edges. The ions beyond the cell are added, as a second vibration that a point charge displaces, to the relaxation energies, Huang–Rhys factors, light, barriers and cross-sections. Cross-sections follow Alkauskas, Yan and Van de Walle (Phys. Rev. B 90, 075202), on each method's anharmonic curves. All take HSE06's electron–phonon coupling with the bands within 26 meV of the edge, uncorrected for the cell's charge, and a point charge's Sommerfeld factor at HSE06's harmonic mean mass. That analysis is by our own code. There is no spin–orbit coupling, dispersion term, vibrational entropy or narrowing of the gap by vibrations.", "lab_check": {"result": "This kind missed most of the marks that were set before it was compared with measurements. Only its levels passed. The figures are HSE06's, mostly for Si, Ge and GaN, and no gate oxide or silicon nitride was checked.", "levels": "Passed in HSE06 and DD-r²SCAN, and missed in the other two. 55 of 57 were found, and missed by 0.13 eV on average (10% of the gap), and by up to 0.67. DD-r²SCAN's missed by 0.13, HISS's by 0.18 and r²SCAN's by 0.28. Differences within a host missed by 0.14 eV, which is 90% of their mean size, though those over 0.2 eV had the right sign in 93% of pairs. The only three in oxides (Ga₂O₃ and ZnO) were all about 0.4 eV too shallow (34 to 71% of their depth). HSE06's gaps of GaN and AlN are 8% too narrow, and the other hybrids' 5 to 16% too wide. Oxides' gaps may be further off.", "relaxation_energies": "Missed. 20 were too large by 0.17 eV on average (53% of the measured mean), as an offset and not a factor, and the other hybrids' were larger still. In GaN about 0.07 eV of that comes from how the measured ones are defined. Changes within a host were good to 28%, and those over 0.1 eV had the right sign in 96% of pairs. Ten phonon energies were 37% too low, largely as they leave out the ions beyond the cell.", "light": "Missed. All 16 energies were too low, by 0.45 eV on average (17%; DD-r²SCAN's missed by 12% and HISS's by 11%) and by up to 1.3 in ZnO, though changes over 0.2 eV within a host all had the right sign. Ten widths in GaN were within 11% on average, but their order was unreliable.", "cross_sections": "Missed badly. 30 of 44 got a value. The 16 that release under three times their relaxation energy were off by a median factor of 10, and by up to 10⁵. The other 14 were off by a median factor of about 6,000, and by up to 10¹⁰ or more, nearly all too low, as were all 7 at attractive centres.", "barriers": "Missed. The cross-sections' own had a value for only 11, which missed by 0.02 eV on average, or as much as their size. Of the 16 classical barriers on the curves, 8 were under 0.1 eV, and the rest were 0.12 to 2.3 eV. So a high barrier or a small cross-section here doesn't show that the real capture is slow."}, "known_error": "A random sample, of 69 levels of 25 defects, was repeated in HSE06 in a cell about twice as large, at one k-point. In gaps over 2 eV the levels moved by 0.3% of the gap on average, the relaxation energies by 1.5% of their mean and the barriers by 5% of theirs. In narrower gaps those were 1.3%, 7% and 27%, the last mostly in a few cases. Cross-sections typically moved under twofold, but at worst by over 10⁵ (in Ge). By the later, fuller set of those repeats, about one in nine distances between the minima, and one in seven Huang–Rhys factors, moved by 10% or more. Searching 26 crossings in all coordinates changed their barriers by about 20% of their mean, and lowered 5 by over 0.1 eV. In a small cell, VASP's HSE06 repeated 172 sums of the two relaxation energies to 0.3% of their mean in the wider gaps, and to 0.5% in the narrower. In one more it ended in another electronic state, and was 55% higher. A barrier that rests on an extended curve is rough. Searching 61 defects again, with three times the random moves, found a lower state at 7 of their 183 stable charges (4%).", "definitions": "Q is the mass-weighted distance along the straight line from the higher charge's minimum (x = 0) to the lower's (x = 1). A charge's relaxation energy is its energy at the other's structure above its own minimum. Its phonon energy is from the cell's curvature along Q about that minimum, and its Huang–Rhys factor counts the phonons in its relaxation. A barrier on the curves is the least classical energy at which the two states meet, with the carrier at its band's edge. Tunnelling or a crossing off the line can make a real activation energy far lower, and a repulsive centre's field adds to it. Marcus's is (released − λ)²/4λ, for the mean relaxation energy λ, where the two are within twofold. A capture is inverted if it releases more than the final charge's relaxation energy. Light's energies are vertical ones, between the level and that band's edge. They're given where they lie in the gap and both charges keep the carrier on the defect, and don't show that it glows. A width is at half height, for a Gaussian. It takes one vibration along the line for all those in the cell, and so is narrower than they would give wherever soft and stiff ones both take part. A cross-section is for direct capture by many phonons alone, into one final structure, and is the coefficient over √(3kT/m), with the density-of-states mass. It leaves out capture through excited or hydrogen-like states, other vibrations, Auger capture and light, so a real one can be far larger. The carrier is taken to be in its band, though many oxides trap holes by themselves. A host's atom between the sites, with an empty site beside it, has sometimes just swung aside by about 1 Å, with its bonds whole. A small v is a vacancy.", "band_gap_eV": {"HSE06": 8.11, "DD-r²SCAN": 10.15, "HISS": 9.45, "r²SCAN": 7.15}, "level_above_valence_band_eV": {"HSE06": 0.57, "DD-r²SCAN": 1.31, "HISS": 0.62, "r²SCAN": 0.41}, "distance_between_the_minima_u½Å": {"HSE06": 0.89, "DD-r²SCAN": 0.86, "HISS": 0.91, "r²SCAN": 0.82}, "longest_move_of_an_atom_Å": {"HSE06": 0.08, "DD-r²SCAN": 0.06, "HISS": 0.08, "r²SCAN": 0.07}, "part_of_each_relaxation_energy_from_ions_beyond_the_cell_eV": 0.39, "states": [{"charge": 2, "net_spin_μB": 3, "structure_in_HSE06": "One Fe lies on a 6-fold site of Al, with 6 O at 1.80 to 1.90 Å.", "relaxation_energy_eV": {"HSE06": 0.84, "DD-r²SCAN": 0.83, "HISS": 0.89, "r²SCAN": 0.77}, "phonon_energy_meV": {"HSE06": 70, "DD-r²SCAN": 71, "HISS": 71, "r²SCAN": 70}, "Huang_Rhys_factor": {"HSE06": 10.0, "DD-r²SCAN": 9.8, "HISS": 11.0, "r²SCAN": 9.1}}, {"charge": 1, "net_spin_μB": 2, "structure_in_HSE06": "One Fe lies on a 6-fold site of Al, with 6 O at 1.82 to 1.92 Å.", "relaxation_energy_eV": {"HSE06": 0.9, "DD-r²SCAN": 0.88, "HISS": 0.95, "r²SCAN": 0.85}, "phonon_energy_meV": {"HSE06": 74, "DD-r²SCAN": 75, "HISS": 76, "r²SCAN": 75}, "Huang_Rhys_factor": {"HSE06": 10.0, "DD-r²SCAN": 10.0, "HISS": 11.0, "r²SCAN": 9.6}}], "electron_capture": {"reaction": "Fe_Al(+2) + e⁻ → Fe_Al(+1)", "centre": "attractive", "energy_released_eV": {"HSE06": 7.54, "DD-r²SCAN": 8.83, "HISS": 8.82, "r²SCAN": 6.74}, "barrier_rests_on_an_extended_curve_in": "HSE06, DD-r²SCAN, HISS and r²SCAN", "barrier_on_the_curves_eV": {"HSE06": "over 2.5", "DD-r²SCAN": "over 2.5", "HISS": "over 2.5", "r²SCAN": "over 2.5"}, "Marcus's_barrier_eV": {"HSE06": "over 2.5", "DD-r²SCAN": "over 2.5", "HISS": "over 2.5", "r²SCAN": "over 2.5"}, "emitted_light_eV": {"HSE06": 6.64, "DD-r²SCAN": 7.95, "HISS": 7.87, "r²SCAN": 5.89}, "its_width_at_0_K_eV": {"HSE06": 0.67, "DD-r²SCAN": 0.67, "HISS": 0.69, "r²SCAN": 0.66}, "absorbed_light_that_frees_the_carrier_eV": {"DD-r²SCAN": 9.67}, "doubts_on_the_cross_section": "In HSE06 the capture releases over three times its relaxation energy, where one vibration gives far too little, and other routes usually take over. The coupling along the line is very weak, as it is where symmetry forbids it, so other vibrations, or a band just past the edge, may carry the capture. The coupling is that of one of several orbitals of nearly the same energy, so the carrier's own may differ. An attractive centre often captures much faster through its hydrogen-like states.", "direct_multiphonon_cross_section_at_300_K_cm²": {"HSE06": "under 1e-24", "DD-r²SCAN": "under 1e-24", "HISS": "under 1e-24", "r²SCAN": "under 1e-24"}, "in_HSE06": {"coupling_eV_per_u½Å": 0.0009, "coupling_taken_at": "Fe_Al(+2)", "Sommerfeld_factor_at_300_K": 20.0}}, "hole_capture": {"reaction": "Fe_Al(+1) + h⁺ → Fe_Al(+2)", "centre": "repulsive", "energy_released_eV": {"HSE06": 0.57, "DD-r²SCAN": 1.31, "HISS": 0.62, "r²SCAN": 0.41}, "barrier_on_the_curves_eV": {"HSE06": 0.02, "DD-r²SCAN": 0.08, "HISS": 0.02, "r²SCAN": 0.05}, "Marcus's_barrier_eV": {"HSE06": 0.03, "DD-r²SCAN": 0.06, "HISS": 0.02, "r²SCAN": 0.05}, "emitted_light_eV": {"DD-r²SCAN": 0.48}, "absorbed_light_that_frees_the_carrier_eV": {"HSE06": 1.47, "DD-r²SCAN": 2.2, "HISS": 1.58, "r²SCAN": 1.26}, "doubts_on_the_cross_section": "The coupling is that of one of several orbitals of nearly the same energy, so the carrier's own may differ.", "direct_multiphonon_cross_section_at_300_K_cm²": {"HSE06": 1e-19, "DD-r²SCAN": 5.9e-20, "HISS": 1.1e-19, "r²SCAN": 5e-20}, "its_range_among_the_hybrids_in_decades": 0.3, "in_HSE06": {"coupling_eV_per_u½Å": 0.0081, "coupling_taken_at": "Fe_Al(+2)", "Sommerfeld_factor_at_300_K": 0.0013, "coefficient_at_300_K_cm³_per_s": 8e-13, "cross_section_cm²": {"150 K": 1.4e-20, "450 K": 2.4e-19}, "its_activation_energy_near_300_K_eV": 0.06}}, "agreement_between_methods": {"the_level_lies": {"in the gap's lower half": "HSE06, DD-r²SCAN, HISS and r²SCAN"}, "the_lower_barrier_on_the_curves_is": {"the hole's": "HSE06, DD-r²SCAN, HISS and r²SCAN"}, "the_electron's_capture_is": {"inverted": "HSE06, DD-r²SCAN, HISS and r²SCAN"}, "the_hole's_capture_is": {"not inverted": "HSE06, HISS and r²SCAN", "inverted": "DD-r²SCAN"}, "range_of_λ_among_the_hybrids_as_percent_of_its_mean": 7}, "atoms_in_HSE06": {"orbital_that_takes_the_carrier": "By Löwdin's projections at x = 0.5 and one k-point, which can make like atoms differ, it has 80% on Fe1 (mostly d) and 5% on O2 (mostly p), and 0% on the half of the atoms that is furthest from the defect.", "bonds_and_near_distances_that_change_most_Å_from_+2_to_+1": ["O2–Al2 2.132 → 2.014", "O1–Al4 2.132 → 2.031", "O2–Fe1 1.798 → 1.885", "O1–Fe1 1.798 → 1.867", "O3–Al3 2.132 → 2.065", "Al1–O2 1.935 → 1.877"], "columns": "atom | place at x = 0, in Å from the defect's middle | move to x = 1, in Å | moments at x = 0 and 1, in μB | Bader charges likewise", "nearest_atoms": ["Fe1 | 0.00 0.00 0.00 | 0.01 0.01 0.00 | 2.73 1.93 | 2.04 1.89", "O1 | -0.73 1.40 0.86 | -0.01 0.07 0.03 | 0.09 0.01 | -1.33 -1.47", "O2 | -0.85 -1.33 0.86 | -0.05 -0.04 0.04 | 0.09 -0.01 | -1.33 -1.49", "O3 | 1.58 -0.07 0.86 | 0.02 -0.02 0.03 | 0.09 0.06 | -1.33 -1.44", "O4 | 0.69 1.26 -1.25 | 0.01 0.01 0.00 | -0.03 -0.01 | -1.44 -1.50", "O5 | 0.74 -1.23 -1.25 | -0.01 -0.02 -0.01 | -0.03 -0.02 | -1.44 -1.51", "O6 | -1.44 -0.03 -1.25 | 0.00 0.01 0.01 | -0.03 0.01 | -1.44 -1.49", "Al1 | 0.04 -2.78 1.79 | -0.02 0.02 -0.02 | 0.01 0.00 | 2.59 2.59", "Al2 | -2.43 -1.37 2.29 | 0.04 0.00 -0.03 | 0.00 0.00 | 2.59 2.59", "Al3 | 2.40 -1.42 2.29 | -0.02 0.02 -0.02 | 0.00 0.00 | 2.59 2.59", "Al4 | 0.03 2.79 2.29 | -0.02 -0.03 -0.03 | 0.00 0.00 | 2.59 2.59"]}, "curves_in_HSE06": {"columns": "x | Q in u½Å | the cell's energy in eV above its own minimum, of Fe_Al(+2) | of Fe_Al(+1). Brackets mark a point that the curve leaves out, as one charge's electrons are changing their state there or before it, and a dash one that wasn't obtained.", "points": ["-2.31 | -2.05 | 2.612 | –", "-1.71 | -1.52 | 1.409 | –", "-1.13 | -1.01 | 0.606 | –", "-0.56 | -0.49 | 0.143 | (1.204)", "0.00 | 0.00 | 0.000 | 0.507", "0.25 | 0.22 | 0.029 | 0.286", "0.50 | 0.44 | 0.114 | 0.128", "0.75 | 0.67 | 0.255 | 0.032", "1.00 | 0.89 | 0.449 | 0.000", "1.52 | 1.35 | 1.018 | 0.143", "2.07 | 1.84 | 1.671 | 0.604", "2.62 | 2.33 | 2.337 | 1.406", "3.19 | 2.83 | 3.371 | 2.607"]}, "host_crystal": {"primitive_cell_Å": ["-4.7596 0.0000 0.0000", "2.3798 -4.1219 0.0000", "-2.3798 1.3740 4.3321"], "supercell_matrix": [[-2, -3, -1], [0, 2, -1], [3, 0, -1]], "nearest_image_Å": 12.7, "means_over_directions_in_r²SCAN": {"optical_permittivity": 3.1, "static_permittivity": 10.1, "mean_longitudinal_optical_phonon_meV": 108}, "masses_of_one_band_and_valley_in_HSE06": {"electron": {"density_of_states": 0.38, "harmonic_mean": 0.38}, "hole": {"density_of_states": 2.1, "harmonic_mean": 0.9}}}, "run_times": ["HSE06 relaxation and search for lower electronic states in our DFT code, 3 runs (190 atoms): 23 to 69 s each on one H100.", "HSE06 in our DFT code: both charges' relaxations, the points of both curves, and the searches for lower electronic states (190 atoms): 271 s on one H100.", "HSE06 relaxation of the perfect supercell, and band edges in the primitive cell, in our DFT code (190 atoms): 22 s on one H200.", "HSE06 electron–phonon couplings with the band edges in our DFT code (190 atoms): 70 s on one H100.", "DD-r²SCAN in our DFT code: both charges' relaxations, the points of both curves, and the searches for lower electronic states (190 atoms): 405 s on one H100.", "DD-r²SCAN relaxation of the perfect supercell, and band edges in the primitive cell, in our DFT code (190 atoms): 14 s on one H200.", "HISS in our DFT code: both charges' relaxations, the points of both curves, and the searches for lower electronic states (190 atoms): 319 s on one H100.", "HISS relaxation of the perfect supercell, and band edges in the primitive cell, in our DFT code (190 atoms): 28 s on one H200.", "r²SCAN in our DFT code: both charges' relaxations, the points of both curves, and the searches for lower electronic states (190 atoms): 1,728 s on 32 vCPUs (AMD EPYC 9755).", "r²SCAN relaxation of the perfect supercell, and band edges in the primitive cell, in our DFT code (190 atoms): 12 s on 32 vCPUs (AMD EPYC)."]}